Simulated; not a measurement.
{"formula": "Ba2Sr6Ni", "space_group": "Fm-3m", "property": "relaxed structure and formation energy", "method": {"name": "r²SCAN", "program": "dft", "known_error": "On alloys and other crystals with few anions or none in our tests, it missed measured formation enthalpies by 0.05 eV per atom and volumes by 1.5% on average. Its competing phases and elements may have used one too. Put on one zero, their energies agreed within 0.13 meV per atom in nine of ten, but about one magnetic run in fifty ended in another state."}, "notes": ["A learned potential took the relaxation's first steps, and DFT finished it. No distortion of lower symmetry was looked for, except any that an order of spins or orbitals brings, so the crystal may be unstable against one.", "The hull is built from a list of measured and predicted phases of these elements, in the same method. Most of those were relaxed by a learned potential and then loosely by DFT, which in a few left the potential's cell as it was.", "In our tests the cohesive energies of 22 transition metals missed by 0.4 eV per atom on average, and a compound carries its elements' errors in proportion.", "The states at the Fermi level are averaged over about 0.1 eV.", "Our list of phases has no other structure of this formula, so none was compared."], "caution": "Some of these results are doubtful; see the notes after them.", "structure": {"cell": {"a": 12.316}, "sites": [["Ba", "8c", 0.25, 0.25, 0.25], ["Sr", "24e", 0.241, 0, 0], ["Ni", "4a", 0, 0, 0]], "relaxed_in": "r²SCAN", "before_relaxation": {"source": "a calculated one from the Alexandria database", "space_group": "Fm-3m", "cell": {"a": 12.244}, "sites": [["Ba", "8c", 0.25, 0.25, 0.25], ["Sr", "24e", 0.2417, 0, 0], ["Ni", "4a", 0, 0, 0]]}}, "values": {"formation_energy_eV_per_atom": 0.006, "energy_above_hull_meV_per_atom": 24, "cohesive_energy_eV_per_atom": 2.16, "band_gap_eV": 0.0, "states_at_fermi_level_per_eV_per_atom": 0.69, "unenhanced_sommerfeld_coefficient_mJ_per_K2_per_mol_of_atoms": 1.63, "density_g_per_cm3": 3.05, "volume_Å3_per_atom": 51.89, "magnetic_order": "ferromagnetic", "kind_of_order_is_decided_in_this_method": true, "net_moment_μB_per_formula_unit": 0.45, "dimensions_of_bonding": 3, "is_polar": false, "nearest_neighbours_Å": {"Sr–Ni": 2.97, "Ba–Sr": 4.36}, "neighbours": {"Ba": "12 Sr at 4.36 Å [cuboctahedron]", "Sr": "1 Ni at 2.97 Å, 4 Sr at 4.20 Å and 4 Ba at 4.36 Å", "Ni": "6 Sr at 2.97 Å [octahedron]"}, "lowest_mixture_of_other_formulas": [{"formula": "BaSr17", "space_group": "C2/m", "share_of_atoms": 0.597, "formation_energy_eV_per_atom": -0.006, "structure_is_by_analogy": true}, {"formula": "Ba13Sr2", "space_group": "P-1", "share_of_atoms": 0.218, "formation_energy_eV_per_atom": -0.022, "structure_is_from": "Alexandria"}, {"formula": "Sr2Ni3", "space_group": "P-3m1", "share_of_atoms": 0.185, "formation_energy_eV_per_atom": -0.048, "structure_is_from": "OQMD"}], "energy_above_that_mixture_meV_per_atom": 24}, "notes_on_the_results": {"notes": ["The formation energy is relative to bcc Ba, fcc Sr (ferromagnetic in r²SCAN, unlike the real metal; the moments lower that metal by about 8 meV per Sr atom) and ferromagnetic fcc Ni.", "The relaxed crystal is itself among the listed phases, one from Alexandria.", "DFT often gives a metal weak moments that the real one lacks, so this one's may not be real."]}, "run_times": {"relaxation_and_ground_state": ["The learned potential PET-OMat, first guess at the structure, which DFT may not use (9 atoms): 8 s on 4 vCPUs (AMD EPYC).", "r²SCAN single point, 6 runs (9 atoms): from 13 s (5×5×5 k-mesh, light settings) to 46 s (5×5×5 k-mesh, spin-polarised, light settings) on 4 vCPUs (AMD EPYC), summing to 2.5 min.", "r²SCAN single point (18 atoms, 64 k-points, spin-polarised, light settings): 45 s on 16 vCPUs (AMD EPYC).", "r²SCAN relaxation, 3 runs (9 atoms): from 8 s (6×6×6 k-mesh, 3 steps) to 28 s (5×5×5 k-mesh, spin-polarised, 5 steps) on 16 vCPUs (AMD EPYC), summing to 56 s.", "r²SCAN single point with band energies (9 atoms, 6×6×6 k-mesh, bands at 29 k-points, spin-polarised): 20 s on 16 vCPUs (AMD EPYC).", "Together these used 43 vCPU-minutes."]}}